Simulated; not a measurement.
{"formula": "DyTaO4", "space_group": "C2/c", "property": "effective masses", "method": {"name": "r²SCAN without spin–orbit coupling or phonons, as the bare bands' conductivity masses, averaged over each edge's carriers at 300 K", "program": "Our DFT code and BoltzTraP2 26.3.1", "known_error": "We have no test with 4f electrons in the core, and in our tests against HSE06 with spin–orbit coupling, r²SCAN's mean masses were 8% off for the electrons of 12 semiconductors and 13% off for the holes of nine, which were mostly too light."}, "notes": ["A carrier's mass is the harmonic mean over directions.", "The distance to the next band is the least at one k-point, among the states within 0.1 eV of the edge.", "Spin–orbit coupling on its heavy atoms can change the masses markedly.", "Real 4f levels, which are left out, can lie within the gap, and then take the place of a band edge.", "Coordinates of k are in the reciprocal axes of the conventional cell.", "The remaining notes are on the crystal's structure and ground state.", "Dy is calculated as trivalent, with its 4f electrons held in the core, so their moment and levels are left out. Its PAW file is pslibrary's, regenerated with an added f projector that was set by agreement with VASP.", "The gap in r²SCAN is usually too narrow, but the 4f levels that are left out, above all Pr's and Tb's, can really lie inside a wide gap, and make the real one narrower still.", "The ground state's values with spin–orbit coupling are our DFT code's without it, plus the changes that VASP finds in r²SCAN, since our DFT code can't add it with our PAW files that hold 4f electrons in the core."], "caution": "Some of these results are doubtful; see the notes after them.", "structure": {"cell": {"a": 6.985, "b": 10.946, "c": 5.058, "beta": 130.72}, "sites": [["Dy", "4e", 0, 0.1312, 0.25], ["Ta", "4e", 0, 0.6022, 0.25], ["O", "8f", 0.1576, 0.2899, 0.6603], ["O", "8f", 0.2432, 0.4686, 0.2117]], "relaxed_in": "r²SCAN", "starting_structure": "a calculated one from the Materials Project"}, "values": {"electron_mass_mₑ": 1.5, "electron_masses_by_direction_mₑ": {"at 5° from c": 1.1, "at 5° from the normal to the bc plane": 1.8, "along b": 2.1}, "electron_density_of_states_mass_mₑ": 3.2, "effective_density_of_conduction_states_at_300_K_per_cm3": 1.4e+20, "conduction_bottom_at": "near k = (0.09, 0.02, 0.36)", "distance_to_the_next_conduction_band_eV": 0.05, "hole_mass_mₑ": 2.2, "hole_masses_by_direction_mₑ": {"at 12° from the normal to the ab plane": 1.2, "at 12° from a": 3.0, "along b": 6.4}, "hole_density_of_states_mass_mₑ": 2.7, "effective_density_of_valence_states_at_300_K_per_cm3": 1.1e+20, "valence_top_at": "Γ", "distance_to_the_next_valence_band_eV": 0.19}, "ground_state": {"method": "r²SCAN", "program": "our DFT code", "energy_above_hull_meV_per_atom": 0, "magnetic_order_without_4f_moments": "none"}, "notes_on_the_results": {"notes": ["HSE06 puts the conduction bottom at zone-boundary point k = (0, 1, 0), so the electrons' masses may differ from these."]}, "run_times": {"this_property": ["Our DFT code, r²SCAN single point with band energies, 5 runs (12 atoms, 75 k-points): from 6 s (bands at 110 k-points) to 17 s (bands at 285 k-points) on 16 vCPUs (AMD EPYC), summing to 52 s.", "Our DFT code, r²SCAN single point with band energies (12 atoms, 75 k-points, bands at 1 k-point): 9 s on 4 vCPUs (AMD EPYC).", "BoltzTraP2, band interpolation and Boltzmann transport (12 atoms, 5 bands, 612 irreducible k-points): 10 s on 4 vCPUs (Intel Xeon).", "Together these used 15 vCPU-minutes."]}}